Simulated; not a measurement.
{"property": "XPS core-level shifts at a defect", "host": "germanium", "formula": "Ge", "space_group": "Fd-3m", "defect": "As on a site of Ge next to In on a site of Ge", "symbol": "As_Ge–In_Ge(0)", "charge": 0, "series": ["Core-level shifts of In in germanium", "Core-level shifts of As in germanium", "Core-level shifts of the host's atoms around a guest on a site of Ge next to In on a site of Ge in germanium"], "method": "Every value is calculated by DFT, and not measured, in the plane-wave PAW program VASP 6.6.1. The cell has 216 sites, on the measured lattice (at 298 K, doi:10.1107/S0021889875010965), with one mean-value k-point, a cutoff of 410 eV, a finer grid for the density than usual and the PAW files As_GW, Ge_GW and In_d. The Ge that gets a hole has Ge_d_GW instead, whose d shell is in the valence, both with the hole and without, but not in the relaxation or the table of atoms. The start is the lowest state of this charge in an earlier search of many sites, shapes and spins, in r²SCAN and HSE06. Its relaxation is in the meta-GGA r²SCAN, as a closed shell. That state's bonds, charges and core levels are used to choose at most three atoms, within 5.5 Å of the defect. On that structure, r²SCAN, the screened hybrid HSE06 and the GGA PBEsol give each one's binding energy as the difference of two total energies (ΔSCF), without and with a whole core hole. Its electron leaves the cell, the valence electrons relax, and the atoms and the other core electrons are held. The hole has no spin, and there is no spin–orbit coupling. Such an energy holds a constant of the PAW file, so only its shift is given, from a reference in the same supercell. Our own code aligns each cell with the perfect one by its far atoms' core levels, and takes out the potential of a charged defect's images, as Kumagai and Oba's point charges (Phys. Rev. B 89, 195205) in the crystal's calculated static permittivity. Bader charges are from critic2, with the smooth valence density summed in the whole density's basins, so they can differ from all-electron ones. The warm-ups start from neutral atoms' density, which in a charged cell draws a harmless warning from VASP's mixer (BRMIX).", "definitions": "A positive shift is to a higher binding energy. It's that between two peaks of one sample, with one Fermi level, in the limit of few defects. A defect that moves the Fermi level also moves all the peaks together, which isn't counted. A charged defect's own potential is counted, with no screening by free carriers or by a nearby defect of the other sign. The initial-state part is from the Kohn–Sham core level in the ground state, and the screening part is the rest, which is negative where the electrons screen the hole better than at the reference. The final state is the one that an SCF with a closed shell reached, and there are no satellites, widths or intensities. Few atoms lie beside a dilute defect, so a shift doesn't show that its peak could be seen. A small v is a vacancy.", "lab_check": "This method missed its lab check, whose mark was a mean miss of 25%. On 36 shifts of a host's atom with one or two known bonds changed, r²SCAN's mean miss was 0.63 eV, or 56% of the measured shifts' mean size (59% in HSE06 and 52% in PBEsol). Of the 34 that were measured at 0.3 eV or more, it gave 33 the right sign and 1 almost no shift, but it gave the smaller shift of Si–H in silicon the wrong sign. All are lines of O, C, Si, Ge or As, so no metal's line was checked, and none was measured at a lone defect in a bulk crystal. They are of the same bond at a surface, at an interface or in a film, where its strain, screening and charge differ. Our shift was too large in 13 of the 14 where our defect was charged (mostly O–H), and too small in 15 of the 22 where it was neutral. On 6 shifts between two forms of a guest, mostly in heavily doped or implanted samples, r²SCAN's mean miss was 2.55 eV (89%), with every sign right. Most of that miss is from two shifts in SiO₂ between forms of opposite charge, which it made about 2.5 times too large.", "known_error": "In our tests in r²SCAN, a cell about twice as large moved 35 shifts at 16 charged defects by a mean 0.02 eV (1.5% of their mean size) and at most 0.08, and 12 shifts at 6 neutral ones by a mean 0.04 eV (6%) and at most 0.15, at a deep defect in silicon. A cutoff of 600 eV with harder PAW files for the light elements moved 20 shifts by a mean 0.01 eV (0.7%). Like atoms' core levels in the perfect cells differ by up to 0.04 eV, and mostly by under 0.01, so a shift of under 0.1 eV means little. Searching 61 defects again, with three times the random moves, found a lower state at 7 of their 183 stable charges (4%).", "notes": ["With one k-point, atoms that should be alike beside a deep defect in silicon can differ in their places and shifts, and the most shifted of them is the one given. This host's narrow gap probably gives it the same error.", "This PAW file for As freezes the shallow 3d shell that holds the hole, which can put its shifts off, above all beside O or F. "], "lines": [{"line": "In 3d", "atom": "In1", "which": "the defect's own In", "neighbours_in_r²SCAN": "3 Ge at 2.55 to 2.56 Å and 1 As at 2.62 Å", "Bader_charge_in_r²SCAN_e": 0.47, "against": "the line of In_Ge(-1) in the same crystal", "shift_eV": {"r²SCAN": 0.5, "HSE06": 0.51, "PBEsol": 0.45}, "agreement_between_methods": "The three methods agree on the sign. They span 0.06 eV, or 12% of their mean size.", "parts_in_r²SCAN_eV": {"initial_state": 0.45, "screening": 0.05}, "alignment_and_images_included_in_r²SCAN_eV": 0.15, "reference_sites_in_r²SCAN": [{"neighbours": "4 Ge at 2.55 to 2.56 Å", "Bader_charge_e": 0.38}]}, {"line": "As 3d", "atom": "As2", "which": "the defect's own As", "neighbours_in_r²SCAN": "3 Ge at 2.46 Å and 1 In at 2.62 Å", "Bader_charge_in_r²SCAN_e": -0.5, "against": "the line of As_Ge(+1) in the same crystal", "note": "With the hole in the reference the lowest empty level lies only 0.17 eV in PBEsol above the highest filled one, at this k-point. So some charge may have fallen towards that hole, or another final state may lie close by, and this shift is less sure.", "shift_eV": {"r²SCAN": -0.56, "HSE06": -0.57, "PBEsol": -0.5}, "agreement_between_methods": "The three methods agree on the sign. They span 0.07 eV, or 13% of their mean size.", "parts_in_r²SCAN_eV": {"initial_state": -0.62, "screening": 0.06}, "alignment_and_images_included_in_r²SCAN_eV": -0.12, "reference_sites_in_r²SCAN": [{"neighbours": "4 Ge at 2.49 to 2.50 Å", "Bader_charge_e": -0.42}]}, {"line": "Ge 2p", "atom": "Ge6", "which": "the Ge whose bonds the defect changes most, or one of several such, which is on or near a site of its own, 2.6 Å from the nearest part of the defect", "neighbours_in_r²SCAN": "3 Ge at 2.42 to 2.43 Å and 1 In at 2.55 Å", "Bader_charge_in_r²SCAN_e": -0.13, "against": "the line of Ge in the perfect crystal", "shift_eV": {"r²SCAN": -0.38, "HSE06": -0.39, "PBEsol": -0.33}, "agreement_between_methods": "The three methods agree on the sign. They span 0.06 eV, or 16% of their mean size.", "parts_in_r²SCAN_eV": {"initial_state": -0.36, "screening": -0.02}, "alignment_and_images_included_in_r²SCAN_eV": 0.03, "reference_sites_in_r²SCAN": [{"neighbours": "4 Ge at 2.45 Å", "Bader_charge_e": 0.0}]}], "structure_in_r²SCAN": {"shape": "One In lies on a 4-fold site of Ge, with 3 Ge at 2.55 to 2.56 Å and 1 As at 2.62 Å. One As lies on a 4-fold site of Ge, with 3 Ge at 2.46 Å and 1 In at 2.62 Å. Those two atoms are 2.62 Å apart.", "largest_force_eV_per_Å": 0.02, "triplet_above_the_closed_shell_at_this_structure_and_k_point_eV": 0.68, "nearest_and_most_shifted_atoms": {"columns": "atom, x, y and z (Å from the defect's middle), Bader charge (e), and initial-state shift (eV; As 3d, Ge 2p and In 3d) from its own site in the perfect crystal, or for one of the defect's own atoms from its reference. The initial-state shifts of Ge are rough here, with the d shell frozen, which has moved them by up to 0.6 eV, or more than their size", "rows": ["In1 0.756 0.757 0.757 +0.47 +0.45", "As2 -0.756 -0.756 -0.757 -0.50 -0.62", "Ge3 0.731 -2.144 -2.144 +0.12 +0.35", "Ge4 -2.144 0.731 -2.144 +0.12 +0.35", "Ge5 -2.145 -2.145 0.733 +0.11 +0.34", "Ge6 -0.765 2.207 2.203 -0.13 -0.44", "Ge7 2.207 -0.765 2.203 -0.13 -0.44", "Ge8 2.207 2.207 -0.767 -0.12 -0.42", "Ge9 -0.701 -3.541 -3.541 +0.00 +0.05", "Ge10 -3.540 -0.701 -3.541 +0.00 +0.05", "Ge11 -3.541 -3.541 -0.700 +0.00 +0.05", "Ge12 3.573 3.574 0.711 +0.01 -0.08", "Ge13 3.574 0.707 3.577 +0.00 -0.08", "Ge14 0.707 3.575 3.577 +0.01 -0.08", "Ge15 2.147 -3.509 -0.661 +0.00 +0.08", "Ge16 -3.509 2.147 -0.661 +0.00 +0.08"]}, "references": {"As_Ge(+1)": "One As lies on a 4-fold site of Ge, with 4 Ge at 2.49 to 2.50 Å.", "In_Ge(-1)": "One In lies on a 4-fold site of Ge, with 4 Ge at 2.55 to 2.56 Å."}, "primitive_cell_Å": ["0.0000 2.8289 -2.8289", "-2.8285 -2.8288 0.0000", "0.0000 2.8289 2.8289"], "supercell_matrix": [[3, 6, 3], [3, 0, 3], [3, 0, -3]], "nearest_image_Å": 17}, "run_times": ["r²SCAN relaxation in VASP, with core levels and a triplet's single point, 3 runs (216 atoms): 946 to 1,334 s each on 16 vCPUs (AMD EPYC).", "r²SCAN relaxation of the perfect cell in VASP, with core levels (216 atoms): 403 s on 16 vCPUs (AMD EPYC).", "r²SCAN single point in VASP, and its Bader charges in critic2, 4 runs (216 atoms): 732 to 1,464 s each on 16 vCPUs (AMD EPYC, Intel Xeon).", "r²SCAN single points without a core hole and with each, in VASP, from a semilocal warm-up, 5 runs (216 atoms): 784 to 2,552 s each on 16 vCPUs (AMD EPYC, Intel Xeon).", "HSE06 single point without a core hole, in VASP, from a semilocal warm-up, 6 runs (216 atoms): 1,335 to 2,774 s each on 16 vCPUs (AMD EPYC, Intel Xeon).", "HSE06 single point with a core hole, in VASP, from a semilocal warm-up, 6 runs (216 atoms): 1,803 to 2,260 s each on 16 vCPUs (AMD EPYC, Intel Xeon).", "PBEsol single points without a core hole and with each, in VASP, from a semilocal warm-up, 5 runs (216 atoms): 379 to 1,463 s each on 16 vCPUs (AMD EPYC).", "PBEsol single point without a core hole, in VASP, from a semilocal warm-up (216 atoms): 180 s on 16 vCPUs (AMD EPYC)."]}